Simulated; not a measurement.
{"formula": "LuInBr6", "space_group": "C2", "property": "electric field gradients and quadrupole couplings", "method": {"name": "r²SCAN+rVV10", "program": "dft", "known_error": "In our tests on 74 crystals, 83 quadrupole couplings of various elements lay typically 10% from the measured ones, and within 25% four times in five, though small ones can be far off."}, "notes": ["The gradients are for atoms at rest. Vzz is the tensor's principal value of largest size. A coupling is the size of eQVzz/h, for the isotope's tabulated quadrupole moment Q (Stone, IAEA, INDC(NDS)-0833, 2021). A site's number counts its element's sites in the structure's order.", "Spin–orbit coupling is left out, which can move the gradients at and beside Lu and In. In our tests it moved some heavy elements' by next to nothing, and Bi's in Bi₂Se₃ by over half.", "The remaining notes are on the crystal's structure and ground state.", "The gap of a halide in r²SCAN+rVV10 is typically 25 to 35% too narrow, by our tests."], "caution": "Some of these results are doubtful; see the notes after them.", "values": {"sites": {"Lu": {"Vzz_1e21_V_per_m2": 1.32, "asymmetry": 0.3, "isotope": "175Lu", "quadrupole_coupling_size_MHz": 112, "highest_NQR_line_MHz": 23.7}, "In": {"Vzz_1e21_V_per_m2": -0.44, "asymmetry": 0.31, "isotope": "115In", "quadrupole_coupling_size_MHz": 8.19, "highest_NQR_line_MHz": 1.35}, "Br1": {"Vzz_1e21_V_per_m2": 20.2, "asymmetry": 0.92, "Vzz_axis": "towards a neighbouring In", "isotope": "79Br", "quadrupole_coupling_size_MHz": 151, "highest_NQR_line_MHz": 85.5}, "Br2": {"Vzz_1e21_V_per_m2": 20.6, "asymmetry": 0.9, "Vzz_axis": "towards a neighbouring In", "isotope": "79Br", "quadrupole_coupling_size_MHz": 154, "highest_NQR_line_MHz": 86.7}, "Br3": {"Vzz_1e21_V_per_m2": 20.0, "asymmetry": 0.92, "Vzz_axis": "towards a neighbouring In", "isotope": "79Br", "quadrupole_coupling_size_MHz": 149, "highest_NQR_line_MHz": 84.6}}}, "structure": {"cell": {"a": 6.811, "b": 11.787, "c": 6.723, "beta": 109.42}, "sites": [["Lu", "2a", 0, 0, 0], ["In", "2a", 0, 0.3327, 0], ["Br", "4c", 0.232, 0.1691, 0.2495], ["Br", "4c", 0.2423, 0.338, 0.7556], ["Br", "4c", 0.2505, 0.9917, 0.7543]], "relaxed_in": "r²SCAN+rVV10", "starting_structure": "a guess, made by putting other elements into another crystal's structure, and relaxing or resizing it with learned potentials"}, "ground_state": {"method": "r²SCAN+rVV10", "program": "dft", "energy_above_hull_meV_per_atom": 11, "magnetic_order": "none"}, "notes_on_the_results": {"notes": ["By Löwdin's projections, Br1's p orbital along the axis of Vzz holds 1.66 electrons, and the two across it 1.84 each on average; Br2's p orbital along the axis of Vzz holds 1.65 electrons, and the two across it 1.84 each on average; Br3's p orbital along the axis of Vzz holds 1.66 electrons, and the two across it 1.84 each on average. These counts move charge from anions to cations, so they compare only between sites with like neighbours, and to about 0.03 electron. In our tests an imbalance of under 0.2 electron followed the gradient poorly.", "Where the asymmetry is near 1, Vzz's sign and axis say little."]}, "run_times": {"this_property": ["r²SCAN+rVV10 single point with electric field gradients (8 atoms, 180 k-points): 25 s on 4 vCPUs (Intel Xeon).", "r²SCAN+rVV10 single point (8 atoms, 180 k-points): 58 s on 4 vCPUs (Intel Xeon).", "Together these used 5.5 vCPU-minutes."]}}